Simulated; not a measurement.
{"formula": "Ca2MgAg3", "space_group": "P6_3/mmc", "property": "electric field gradients and quadrupole couplings", "method": {"name": "r²SCAN", "program": "dft", "known_error": "In our tests on 74 crystals, 83 quadrupole couplings of various elements lay typically 10% from the measured ones, and within 25% four times in five, though small ones can be far off."}, "notes": ["The gradients are for atoms at rest. Vzz is the tensor's principal value of largest size. A coupling is the size of eQVzz/h, for the isotope's tabulated quadrupole moment Q (Stone, IAEA, INDC(NDS)-0833, 2021)."], "caution": "Some of these results are doubtful; see the notes after them.", "values": {"sites": {"Ca": {"Vzz_1e21_V_per_m2": 0.54, "asymmetry": 0.0, "isotope": "43Ca", "quadrupole_coupling_size_MHz": 0.534, "highest_NQR_line_MHz": 0.115}, "Mg": {"Vzz_1e21_V_per_m2": -0.39, "asymmetry": 0.0, "Vzz_axis": "along c", "isotope": "25Mg", "quadrupole_coupling_size_MHz": 1.89, "highest_NQR_line_MHz": 0.566}, "Ag": {"Vzz_1e21_V_per_m2": 4.94, "asymmetry": 0.91}}}, "structure": {"cell": {"a": 5.914, "c": 9.03}, "sites": [["Ca", "4f", "1/3", "2/3", 0.0596], ["Mg", "2a", 0, 0, 0], ["Ag", "6h", 0.83, 0.66, 0.25]], "relaxed_in": "r²SCAN", "starting_structure": "a calculated one from the Materials Project"}, "ground_state": {"method": "r²SCAN", "program": "dft", "energy_above_hull_meV_per_atom": 26, "magnetic_order": "none"}, "notes_on_the_results": {"notes": ["At Ca and Ag, a coarser mesh of k-points may change the gradient by up to a quarter, or by 0.04 × 10²¹ V/m² where it is small.", "Where the asymmetry is near 1, Vzz's sign and axis say little."]}, "run_times": {"this_property": ["r²SCAN single point with electric field gradients (12 atoms, 847 k-points): 9 s on 16 vCPUs (AMD EPYC).", "r²SCAN single point with electric field gradients (12 atoms, 486 k-points): 27 s on 4 vCPUs (AMD EPYC).", "Together these used 4.2 vCPU-minutes."]}}